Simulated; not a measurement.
{"formula": "Cd4SeS3", "space_group": "R3m", "property": "shifts of the vibrations at Γ with pressure", "method": {"name": "harmonic modes at Γ, from force constants by displacements in r²SCAN+rVV10, in cells with 2% less and more volume, with the shape and atoms relaxed", "program": "The DFT code, with our own scripts for the modes and their slopes", "known_error": "In our tests on 14 insulators without moments, half of 62 measured slopes, all under 10 cm⁻¹ per GPa, were met within 0.4, and nine in ten within 1.1."}, "notes": ["A Grüneisen parameter is −d ln ν/d ln V, and a slope is that times the frequency over the bulk modulus, both at zero pressure and 0 K.", "Under 50 cm⁻¹ neither a Grüneisen parameter nor a slope counts as a value, since a small error in the forces can change them much.", "In our tests, two codes' Grüneisen parameters differed by up to 0.15 for lines above 170 cm⁻¹, and mostly by up to 0.4 for those from 90 to 150, and none under 90 was compared. For a line near 90 cm⁻¹ that pressure softens fast, they were −5.9 and −4.4.", "Polar modes are taken at their transverse frequencies.", "The remaining notes are on the crystal's structure and ground state.", "The gap in r²SCAN+rVV10 is typically 20 to 30% too narrow, by our tests."], "caution": "The crystal's structure or ground state is in some doubt; see the notes after the results.", "values": {"highest_mode_slope_cm-1_per_GPa": 6.5, "highest_mode_gruneisen_parameter": 1.31, "least_gruneisen_parameter_of_modes_from_50_cm-1": 0.8, "modes": [{"frequency_cm-1": 28, "symmetry": "E", "allowed_in": "Raman and infrared", "gruneisen_parameter": null, "slope_cm-1_per_GPa": null, "kinetic_energy_and_motion": "Cd 71%, Se 21%"}, {"frequency_cm-1": 32, "symmetry": "E", "allowed_in": "Raman and infrared", "gruneisen_parameter": null, "slope_cm-1_per_GPa": null, "kinetic_energy_and_motion": "Cd 80%, S 17%"}, {"frequency_cm-1": 38, "symmetry": "E", "allowed_in": "Raman and infrared", "gruneisen_parameter": null, "slope_cm-1_per_GPa": null, "kinetic_energy_and_motion": "Cd 82%, S 16%"}, {"frequency_cm-1": 93, "symmetry": "A1", "allowed_in": "Raman and infrared", "gruneisen_parameter": 0.9, "slope_cm-1_per_GPa": 1.4, "kinetic_energy_and_motion": "Cd 77%, Se 16%"}, {"frequency_cm-1": 98, "symmetry": "A1", "allowed_in": "Raman and infrared", "gruneisen_parameter": 1.0, "slope_cm-1_per_GPa": 1.7, "kinetic_energy_and_motion": "Cd 87%"}, {"frequency_cm-1": 134, "symmetry": "A1", "allowed_in": "Raman and infrared", "gruneisen_parameter": 0.8, "slope_cm-1_per_GPa": 1.7, "kinetic_energy_and_motion": "Cd 96%"}, {"frequency_cm-1": 180, "symmetry": "E", "allowed_in": "Raman and infrared", "gruneisen_parameter": 1.54, "slope_cm-1_per_GPa": 4.6, "kinetic_energy_and_motion": "Se 61%, Cd 38%; stretches Cd–Se"}, {"frequency_cm-1": 190, "symmetry": "A1", "allowed_in": "Raman and infrared", "gruneisen_parameter": 1.68, "slope_cm-1_per_GPa": 5.3, "kinetic_energy_and_motion": "Se 62%, Cd 32%; stretches Cd–Se"}, {"frequency_cm-1": 232, "symmetry": "E", "allowed_in": "Raman and infrared", "gruneisen_parameter": 1.92, "slope_cm-1_per_GPa": 7.3, "kinetic_energy_and_motion": "S 79%, Cd 21%; stretches Cd–S"}, {"frequency_cm-1": 240, "symmetry": "E", "allowed_in": "Raman and infrared", "gruneisen_parameter": 1.91, "slope_cm-1_per_GPa": 7.6, "kinetic_energy_and_motion": "S 81%, Cd 19%; stretches Cd–S"}, {"frequency_cm-1": 247, "symmetry": "E", "allowed_in": "Raman and infrared", "gruneisen_parameter": 1.89, "slope_cm-1_per_GPa": 7.7, "kinetic_energy_and_motion": "S 83%, Cd 17%; stretches Cd–S"}, {"frequency_cm-1": 253, "symmetry": "A1", "allowed_in": "Raman and infrared", "gruneisen_parameter": 1.49, "slope_cm-1_per_GPa": 6.2, "kinetic_energy_and_motion": "S 75%, Cd 16%; stretches Cd–S"}, {"frequency_cm-1": 296, "symmetry": "A1", "allowed_in": "Raman and infrared", "gruneisen_parameter": 1.22, "slope_cm-1_per_GPa": 6.0, "kinetic_energy_and_motion": "S 87%; stretches Cd–S"}, {"frequency_cm-1": 298, "symmetry": "A1", "allowed_in": "Raman and infrared", "gruneisen_parameter": 1.31, "slope_cm-1_per_GPa": 6.5, "kinetic_energy_and_motion": "S 93%; stretches Cd–S"}], "bulk_modulus_GPa": 61, "percent_change_of_axes_for_1_percent_of_volume": {"a": 0.34, "c": 0.33}}, "structure": {"cell": {"a": 4.179, "c": 40.993}, "sites": [["Cd", "3a", 0, 0, 0], ["Cd", "3a", 0, 0, 0.2447], ["Cd", "3a", 0, 0, 0.4964], ["Cd", "3a", 0, 0, 0.7481], ["Se", "3a", 0, 0, 0.3091], ["S", "3a", 0, 0, 0.0617], ["S", "3a", 0, 0, 0.5582], ["S", "3a", 0, 0, 0.8099]], "relaxed_in": "r²SCAN+rVV10", "starting_structure": "a calculated one from the Alexandria database"}, "ground_state": {"method": "r²SCAN+rVV10", "program": "dft", "energy_above_hull_meV_per_atom": 7, "magnetic_order": "none"}, "notes_on_the_results": {"notes": ["A separate calculation of its harmonic spectrum, by frozen waves, found no imaginary mode at its own wavevectors.", "The remaining notes are on the crystal's structure and ground state.", "Another structure of this formula, one from Alexandria in space group Pmn2_1, lies 5 meV per atom below the crystal."]}, "run_times": {"this_property": ["r²SCAN+rVV10 relaxation in a fixed cell, 5 runs (8 atoms, 196 k-points): from 6 s (1 step) to 15 s (5 steps) on 16 vCPUs (AMD EPYC), summing to 51 s.", "r²SCAN+rVV10 finite-difference Γ-point phonons with their ground state, 4 runs (8 atoms): from 55 s (128 k-points) to 2.1 min (432 k-points) on 16 vCPUs (AMD EPYC), summing to 7.1 min.", "Together these used 2.1 vCPU-hours."]}}